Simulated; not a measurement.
{"formula": "Sr2Ti3O8", "space_group": "C2/m", "property": "point defect", "of": {"defect": "Al on Ti's site", "site": ["Ti", "2a", 0, 0, 0]}, "method": {"name": "HSE06 supercell at one k-point, with the atoms held where r²SCAN left them after a search in PBEsol, and corrected for its size", "program": "VASP 6.6.1, with our DFT code for the band gap and the permittivities, and pydefect 0.10.1 for the correction", "known_error": "Only two deep acceptors' levels were checked, which were 0.06 and 0.13 eV deeper than measured."}, "notes": ["This Al has no valence electron left to give once the defect's charge is −1, so at +1 the further holes are on the host's atoms, some of which may have formed a new bond. Only the nearest neighbours are listed, so longer bonds may be left out.", "In such a compound of Ti, HSE06's gap may be too wide as well as too narrow, and the levels' depths err with it.", "The remaining notes are on the crystal's structure and ground state.", "In a wide-gap oxide of Ti, V, Nb, Ta, Mo or W, the gap in r²SCAN is typically 0 to 15% below the measured edge of absorption, by our tests."], "caution": "Some of these results are doubtful; see the notes after them.", "values": {"host_band_gap_eV": 4.49, "stable_charges": [1, -1], "transition_levels": [{"charges": "+1/-1", "above_valence_band_eV": 1.3, "below_conduction_band_eV": 3.2}]}, "structure": {"cell": {"a": 11.724, "b": 6.137, "c": 5.12, "beta": 110.07}, "sites": [["Sr", "4i", 0.2758, 0, 0.832], ["Ti", "2a", 0, 0, 0], ["Ti", "4h", 0, 0.2652, 0.5], ["O", "4i", 0.0947, 0, 0.3994], ["O", "4i", 0.3988, 0, 0.5316], ["O", "8j", 0.0961, 0.2176, 0.8861]], "relaxed_in": "r²SCAN", "starting_structure": "a calculated one, made by putting other elements into a structure from the Materials Project or the Crystallography Open Database and relaxing it with the learned potential PET-OMat"}, "ground_state": {"method": "r²SCAN", "program": "our DFT code", "energy_above_hull_meV_per_atom": 46, "magnetic_order": "none"}, "notes_on_the_results": {"notes": ["Charges from +1 to −1 were calculated, in a supercell of 65 atoms whose images lie 9.5 Å apart. There, at one mean-value k-point, away from Γ, VASP relaxed eight defect structures with PBEsol, and then, with r²SCAN, the best at each charge that the defect held. A relaxation stops, often at its first step in the second functional, once it is predicted to gain under 4 meV more in the first or 8 meV in the second, and that gain is counted. One that runs out of steps may have up to 50 meV left. The size correction (after Kumagai and Oba) uses a static permittivity of 11 to 181 by axis. Of two sites it is on the one that is lowest at a charge of −1, by 0.16 eV in PBEsol. Its other charges were started only there, and on another site its levels may differ.", "VASP then ran HSE06 on three of the defect's structures and on the perfect cell, with the atoms held. Those are the states that were stable in r²SCAN or might become so, and the hybrid hasn't tested any other charge. The valence-band top is the perfect cell's highest level, moved by r²SCAN's step from its k-point to the true top, and the gap of 4.5 eV is HSE06's by our DFT code.", "As the Fermi level rises through the gap, the defect's charge goes from +1 to −1. (+1/−1) lies 1.30 eV above the valence-band top and 3.20 eV below the conduction-band bottom. It takes more than one electron at once (negative U), and there the charge 0 lies 0.24 eV higher.", "Counting from the valence-band top, the study from r²SCAN's energies, in the same gap, has (+1/−1) at 1.17 eV.", "At a charge of −1, it has 6 O at 1.92 Å, where Ti had 6 O at 1.96 Å. At a charge of +1, it has 6 O at 1.79 to 1.95 Å, where Ti had 6 O at 1.96 Å, and lies 0.3 Å off the site.", "At a charge of +1, HSE06 leaves a force of 0.8 eV/Å, net of any in the perfect cell, on an atom, so that state might gain up to some tenths of an eV by relaxing."]}, "run_times": {"this_property": ["Our DFT code, r²SCAN single point (13 atoms, 60 k-points): 4 s on 4 vCPUs (AMD EPYC).", "Our DFT code, HSE06 single point with band energies (13 atoms, 30 k-points, bands at 10 k-points): 75 s on 16 vCPUs (AMD EPYC).", "Our DFT code, r²SCAN single point with band energies (13 atoms, 135 k-points, bands at 4 k-points): 9 s on 4 vCPUs (AMD EPYC).", "Our DFT code, r²SCAN DFPT Γ-point phonons, permittivity and Born charges with their ground state (13 atoms, 60 k-points, further k-points of its own for the field's response): 26 s on 16 vCPUs (AMD EPYC).", "Our DFT code, r²SCAN DFPT Γ-point phonons with their ground state (13 atoms, 216 k-points): 36 s on 16 vCPUs (AMD EPYC).", "pydefect, finite-size charge corrections, 9 runs: 2 to 4 s each on 4 vCPUs, summing to 25 s.", "Its runs, timed or not, include those on the perfect crystal, and the semilocal search for the defect's structures."]}}